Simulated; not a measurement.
{"formula": "Y2Pd12Sn7", "space_group": "P-3", "property": "electric field gradients and quadrupole couplings", "method": {"name": "r²SCAN", "program": "our DFT code", "known_error": "In our tests on 74 crystals, 83 quadrupole couplings of various elements lay typically 10% from the measured ones, and within 25% four times in five, though small ones can be far off."}, "notes": ["The gradients are for atoms at rest. Vzz is the tensor's principal value of largest size. A coupling is the size of eQVzz/h, for the isotope's tabulated quadrupole moment Q (Stone, IAEA, INDC(NDS)-0833, 2021). A site's number counts its element's sites in the structure's order.", "Spin–orbit coupling is left out, which can move the gradients at and beside Sn. In our tests it moved some heavy elements' by next to nothing, and Bi's in Bi₂Se₃ by over half."], "caution": "Some of these results are doubtful; see the notes after them.", "values": {"sites": {"Y": {"Vzz_1e21_V_per_m2": -3.48, "asymmetry": 0.0}, "Pd1": {"Vzz_1e21_V_per_m2": 1.84, "asymmetry": 0.32, "Vzz_axis": "along c", "isotope": "105Pd", "quadrupole_coupling_size_MHz": 29.3, "highest_NQR_line_MHz": 8.64}, "Pd2": {"Vzz_1e21_V_per_m2": -2.42, "asymmetry": 0.24, "Vzz_axis": "at right angles to c (towards a neighbouring Sn)", "isotope": "105Pd", "quadrupole_coupling_size_MHz": 38.6, "highest_NQR_line_MHz": 11.5}, "Sn1": {"Vzz_1e21_V_per_m2": 22.3, "asymmetry": 0.0}, "Sn2": {"Vzz_1e21_V_per_m2": 6.6, "asymmetry": 0.34}}}, "structure": {"cell": {"a": 10.865, "c": 3.919}, "sites": [["Y", "2d", "1/3", "2/3", 0.2572], ["Pd", "6g", 0.0681, 0.4442, 0.7465], ["Pd", "6g", 0.1116, 0.2576, 0.2597], ["Sn", "1a", 0, 0, 0], ["Sn", "6g", 0.1166, 0.7075, 0.757]], "relaxed_in": "r²SCAN", "starting_structure": "a guess, made by putting other elements into a known structure and scaling its cell"}, "ground_state": {"method": "r²SCAN", "program": "our DFT code", "energy_above_hull_meV_per_atom": 57, "magnetic_order": "none"}, "notes_on_the_results": {"notes": ["By Löwdin's projections, Pd1's d orbitals hold 9.37 electrons, and dxy + dx²−y² − (dxz + dyz)/2 − dz² is −0.05, with z along the axis of Vzz; Pd2's d orbitals hold 9.38 electrons, and dxy + dx²−y² − (dxz + dyz)/2 − dz² is −0.01, with z along the axis of Vzz. These counts move charge from anions to cations, so they compare only between sites with like neighbours, and to about 0.03 electron. A positive imbalance makes Vzz more positive, but uneven p orbitals, which aren't counted, often outweigh it.", "The gradient at Pd1 and Pd2 is what is left of large parts that cancel. In our repeats of gradients over 0.3 × 10²¹ V/m² that passed our other checks, our DFT code's and VASP's sizes differed by over a quarter at 3 of 36 sites of Pd and 12 of 55 of Pt.", "At Y, Sn1 and Sn2, a coarser mesh of k-points may change the gradient by up to a quarter, or by 0.04 × 10²¹ V/m² where it is small."]}, "run_times": {"this_property": ["Our DFT code, r²SCAN single point with electric field gradients, 2 runs (21 atoms): 42 s (468 k-points) and 56 s (325 k-points) on 16 vCPUs (Intel Xeon).", "Our DFT code, r²SCAN single point (21 atoms, 325 k-points): 64 s on 16 vCPUs (Intel Xeon).", "Together these used 43 vCPU-minutes."]}}